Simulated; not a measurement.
{"formula": "Ta3WSeS7", "space_group": "R3m", "property": "orbital make-up of the electronic states", "method": {"name": "r²SCAN+rVV10, with Löwdin's projections of the states", "program": "our DFT code", "known_error": "In our tests on 61 crystals, our DFT code and VASP agreed within 0.05 eV on a centre and 1 point on a share nine times in ten, but another choice of orbitals often changes a share by 10 to 60% of itself, and typically moves a centre by 0.1 eV, or by 0.3 for an early metal's d and 0.7 for a metal's p."}, "notes": ["Our DFT code projects the states on free atoms' orbitals, made orthogonal by Löwdin's method, and our own script averages over energy, so counts and shares are approximate.", "The values leave out spin–orbit coupling."], "caution": "The crystal's structure or ground state is in some doubt; see the notes after the results.", "structure": {"cell": {"a": 3.305, "c": 74.24}, "sites": [["Ta", "3a", 0, 0, 0], ["Ta", "3a", 0, 0, 0.2503], ["Ta", "3a", 0, 0, 0.5007], ["W", "3a", 0, 0, 0.7483], ["Se", "3a", 0, 0, 0.4376], ["S", "3a", 0, 0, 0.1463], ["S", "3a", 0, 0, 0.1884], ["S", "3a", 0, 0, 0.3948], ["S", "3a", 0, 0, 0.6456], ["S", "3a", 0, 0, 0.6877], ["S", "3a", 0, 0, 0.8959], ["S", "3a", 0, 0, 0.938]], "relaxed_in": "r²SCAN+rVV10", "starting_structure": "a calculated one, made by putting other elements into a structure from the Materials Project or the Crystallography Open Database and relaxing it with the learned potential PET-OMat"}, "values": {"filled_shells": null, "shares_at_the_fermi_level_percent": null}, "ground_state": {"method": "r²SCAN+rVV10", "program": "our DFT code", "energy_above_hull_meV_per_atom": 13, "magnetic_order": "ferromagnetic", "kind_of_order_is_decided_in_this_method": false}, "notes_on_the_results": {"notes": ["A run for this analysis departs from the ground state's: a moment differs by 0.27 μB. So one of the two isn't converged, or they are in different states. For that reason its figures, which follow, don't count as the crystal's values. Filled states per atom, of the shells that this analysis covers, with their centre, and in brackets their mean energies around the 10% and the 90% mark: Ta 5d, 3.8 electrons at −3.53 eV (−9.96 to −0.39); W 5d, 4.9 electrons at −3.26 eV (−8.49 to −0.78); Se 4p, 4.2 electrons at −3.59 eV (−6.08 to −1.59); S 3p, 4.4 electrons at −3.39 eV (−5.64 to −1.46). Energies are from the Fermi level, and states are counted down to −17 eV. A shell may have gaps between its marks, and a little weight in a distant band can pull either one far out.", "A run for this analysis departs from the ground state's: a moment differs by 0.27 μB. So one of the two isn't converged, or they are in different states. For that reason its figures, which follow, don't count as the crystal's values. States at the Fermi level, per eV and per atom of each element: Ta 5d 1.301, W 5d 0.187, Se 4p 0.016 and S 3p 0.174. So the states there are 69% Ta 5d, 3% W 5d, 21% S 3p and 6% in other orbitals. All the states, of both spins, per eV and atom: 0.474 at the Fermi level. Below it they average 0.419 over 0.3 eV and 0.388 over 1.5 eV, and above it 0.407 and 0.169. Within 1.5 eV of the Fermi level, and averaged over about 0.1 eV, that density is highest (0.61) at the lower end of that range. It is lowest (0.036) at +1.20 eV.", "The remaining notes are on the crystal's structure and ground state.", "The crystal's relaxation moved far from the starting structure.", "The magnetic order is undecided, since the lowest states are too close to rank with confidence. DFT often gives a metal weak moments that the real one lacks, so this one's may not be real."]}, "run_times": {"this_property": ["Our DFT code, r²SCAN+rVV10 single point with density of states (12 atoms, 12×12×12 k-mesh, 23×23×23 k-mesh for the density of states, spin-polarised): 9.1 min on 16 vCPUs (AMD EPYC).", "Our DFT code, r²SCAN+rVV10 single point with density of states (12 atoms, 19×19×19 k-mesh, 23×23×23 k-mesh for the density of states, spin-polarised): 31 min on 32 vCPUs (Intel Xeon).", "Together these used 19 vCPU-hours."]}}